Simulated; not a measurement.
{"formula": "NbVB4", "space_group": "P6/mmm", "property": "electric field gradients and quadrupole couplings", "method": {"name": "r²SCAN", "program": "dft", "known_error": "In our tests on 74 crystals, 83 quadrupole couplings of various elements lay typically 10% from the measured ones, and within 25% four times in five, though small ones can be far off."}, "notes": ["The gradients are for atoms at rest. Vzz is the tensor's principal value of largest size. A coupling is the size of eQVzz/h, for the isotope's tabulated quadrupole moment Q (Stone, IAEA, INDC(NDS)-0833, 2021)."], "caution": "Some of these results are doubtful; see the notes after them.", "structure": {"cell": {"a": 3.05, "c": 6.332}, "sites": [["Nb", "1a", 0, 0, 0], ["V", "1b", 0, 0, 0.5], ["B", "4h", "1/3", "2/3", 0.2649]], "relaxed_in": "r²SCAN", "starting_structure": "a calculated one from the Materials Project"}, "values": {"sites": {"Nb": {"Vzz_1e21_V_per_m2": 5.25, "asymmetry": 0.0, "isotope": "93Nb", "quadrupole_coupling_size_MHz": 40.6, "highest_NQR_line_MHz": 6.77}, "V": {"Vzz_1e21_V_per_m2": 1.39, "asymmetry": 0.0, "isotope": "51V", "quadrupole_coupling_size_MHz": 1.75, "highest_NQR_line_MHz": 0.375}, "B": {"Vzz_1e21_V_per_m2": 0.2, "asymmetry": 0.0, "Vzz_axis": "along c", "isotope": "11B", "quadrupole_coupling_size_MHz": 0.198, "highest_NQR_line_MHz": 0.099}}}, "ground_state": {"method": "r²SCAN", "program": "dft", "energy_above_hull_meV_per_atom": 15, "magnetic_order": "none"}, "notes_on_the_results": {"notes": ["By Löwdin's projections, B's p orbital along the axis of Vzz holds 0.90 electrons, and the two across it 0.86 each on average. These counts move charge from anions to cations, so they compare only between sites with like neighbours, and to about 0.03 electron. In our tests an imbalance of under 0.2 electron followed the gradient poorly.", "At Nb and V, a coarser mesh of k-points may change the gradient by up to a quarter, or by 0.04 × 10²¹ V/m² where it is small."]}, "run_times": {"this_property": ["r²SCAN single point with electric field gradients, 2 runs (6 atoms): 7 s (9,477 k-points) and 10 s (4,410 k-points) on 4 vCPUs (AMD EPYC).", "r²SCAN single point (6 atoms, 2,048 k-points): 7 s on 4 vCPUs (AMD EPYC).", "Together these used 96 vCPU-seconds."]}}